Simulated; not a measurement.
{"step": "Ti(N(CH3)2)(Cp)* → Ti(Cp)* + N(CH3)2*", "abbreviations": {"Cp": "cyclopentadienyl, C5H5"}, "face": "C49-TiSi₂(021)", "about": "Part of a network of reactions for the thermal atomic layer deposition of TiSi2 on itself. The slab was cut from the crystal at rev-vdW-DF2's lattice (a = 3.537, b = 13.585, c = 3.572 Å), and is 8.6 Å thick, with its lowest 56% of atoms held and Si outermost. In rev-vdW-DF2 it had the lowest surface energy, by only 0.1%, of 34 endings of 9 low-index faces that aren't polar, each in its smallest cell, at chemical potentials midway between those of the film's equilibria with its two neighbouring solids. In rev-vdW-DF2's tests of this slab with Cl, CO and an adatom, a finer k-mesh than the energies' moved an energy of adsorption by up to 0.010 eV (0.7%), a wider cell (where the site was the same) by 0.01 eV (0.8%), and more held layers by 0.04 eV (3.3%), where the percentages are of those energies' mean size. By rev-vdW-DF2's static energies this ending would take up more Si even at the film's Si-poor limit, so a lone fragment here binds to a face that would probably be partly covered. The solid TiSi2 of a cycle's reactions is the usual form, against which this one's static energy is -0.015 eV an atom in rev-vdW-DF2. The film is taken to be this form of the crystal, though it may grow in another, or be amorphous.", "method": "Plane-wave PAW DFT in our DFT code. rev-vdW-DF2 made the structures and vibrations, from starts that learned potentials proposed, and r²SCAN+rVV10, optB88-vdW and RPBE are single points on those structures. optB88-vdW is close kin to rev-vdW-DF2, so their agreement shows little, and RPBE has no dispersion, so it binds large fragments too weakly. A star marks what is adsorbed. Each fragment is alone in its cell on a clean face, where a film that grows is crowded and rough. Energies are electronic, with no zero-point energy unless they say so. The slab is Ti30Si60, with its lowest 50 atoms held, in a cell of 1.36 nm² by 25 Å, with a dipole correction. Its k-mesh is 2×2 shifted for structures and 3×3 for energies, which are extrapolated from a Gaussian smearing of 0.2 eV. Each energy had a search for lower electronic states. rev-vdW-DF2's also tested for a magnet, and the other methods have spin only where it found one. Wavenumbers are with the slab held still, so by the reduced mass the stretch of a bond to one of its atoms is too low, by up to about half where that atom is much the lighter. Reactants and products are each at their lowest found, and apart, from runs that aren't among those timed here. Atoms count as bonded within 1.22 times the sum of their covalent radii plus 0.1 Å, and hollows of different stacking aren't told apart.", "search": "The learned potential PET-MAD began 18 scans and 40 guesses with the bonds half made, and refined the lowest, which it also tried at 24 other places. Another learned potential climbed from 32 copies of the lowest tops. DFT tried 2 of the lowest paths, and a lower one may exist. Moves between sites and conformers are taken to be faster than the step. One calculator jumped between all these structures, which is the likely cause of any warning on its trajectory's energy.", "known_errors": ["Against 15 barriers of small molecules on Ru, Rh, Ir and NiAl, derived from measurements (three are those of functionals that match molecular beams, one of them RPBE), the mean absolute error was 0.41 eV (46% of the mean size) in rev-vdW-DF2, 0.50 (55%) in r²SCAN+rVV10, 0.35 (39%) in optB88-vdW and 0.16 (18%) in RPBE. On average rev-vdW-DF2 put the 7 from the gas 0.56 eV (77%) too low, the 5 splittings on the surface 0.29 eV (31%) too low and the 3 recombinations 0.28 eV (22%) too high. In rev-vdW-DF2, 29 differences between them of over 0.2 eV (0.87 on average) were 58% off, and 86% had the right sign. So rev-vdW-DF2 missed our pass mark (0.2 eV and 25%, with differences under 50% off and 85% right in sign). RPBE met it. Trends between faces are barely tested. No measured case had a halogen, a precursor or a large ligand, or was on Mo or a silicide.", "In all 26 whole reactions that were checked against tabulated enthalpies (of metal halides, carbonyls and RuO₄), all four methods put the way from the gaseous precursor to the film too far uphill, by a mean 1.6 to 1.9 eV a molecule (47% to 57% of the mean size). Their spread doesn't show this error, and how it's shared among the steps is unknown.", "A random 162 steps were searched again on PET-MAD alone, about three times as hard and from another seed. In rev-vdW-DF2 its top was over 0.1 eV lower (about 14% of a typical barrier) in 24, and that much higher in 11. Only 10 of the lower ones were converged saddles that lead to the products, and those were at most 0.5 eV lower.", "As a test of the program alone, VASP made r²SCAN+rVV10 single points on the same structures for 1099 steps of smaller fragments without spin. Its barriers differed from our DFT code's by a mean 0.004 eV (0.6% of their mean size), and by at most 0.03."], "outcome": "In DFT a rough band between a minimum of the reactants and one of the products showed no saddle above both, so the top is the highest minimum on it.", "top_above_the_reactants_eV": {"rev-vdW-DF2": 0.2, "r²SCAN+rVV10": 0.1, "optB88-vdW": 0.17, "RPBE": -0.11, "range": "0.31 eV, 214% of their mean size (0.10 eV without RPBE)"}, "reaction_energy_eV": {"rev-vdW-DF2": -0.87, "r²SCAN+rVV10": -0.88, "optB88-vdW": -0.81, "RPBE": -0.98, "range": "0.17 eV, 19% of their mean size (0.07 eV without RPBE)", "signs": "agree"}, "rates": {"about": "By transition-state theory, at kT/h over the highest in free energy of the top and the two sides, with no tunnelling, diffusion or count of equivalent paths. Where two fragments meet, a constant is per site, and is to be multiplied by both coverages. The adsorbate's atoms vibrate harmonically on a rigid slab, with imaginary modes and those under 50 cm⁻¹ raised to that, which understates the entropy of what is loosely bound.", "°C": [200, 300, 400], "forward": {"rev-vdW-DF2_zero_point_change_to_the_top_eV": -0.02, "rev-vdW-DF2_prefactor_over_the_top_at_300_°C_per_s": "6.9e+13", "log10_rate_constant_per_s": {"rev-vdW-DF2": [11.8, 12.2, 12.6], "r²SCAN+rVV10": [12.9, 13.1, 13.1], "optB88-vdW": [12.2, 12.5, 12.8], "RPBE": [13.0, 13.1, 13.1], "range": [1.2, 0.9, 0.5], "range_without_RPBE": [1.1, 0.9, 0.5]}}, "backward": {"rev-vdW-DF2_zero_point_change_to_the_top_eV": -0.01, "rev-vdW-DF2_prefactor_over_the_top_at_300_°C_per_s": "4.9e+13", "log10_rate_constant_per_s": {"rev-vdW-DF2": [2.4, 4.4, 5.9], "r²SCAN+rVV10": [3.3, 5.1, 6.4], "optB88-vdW": [3.3, 5.2, 6.5], "RPBE": [2.4, 4.3, 5.6], "range": [0.9, 0.9, 0.9], "range_without_RPBE": [0.9, 0.8, 0.6]}}}, "in_rev-vdW-DF2": {"apart": {"Ti(N(CH3)2)(Cp)*": "Ti to 4 Si and 2 Ti; N to 1 Si", "Ti(Cp)*": "Ti to 4 Si and 2 Ti", "N(CH3)2*": "N to 1 Si and 1 Ti"}, "along_the_path": {"before": {"eV_against_the_top_on_the_structures_mesh": 0.0, "parting_Ti1–N6_Å": 2.52, "bonded": "Ti to 4 Si and 2 Ti; N to 1 Si"}, "top": {"eV_against_the_top_on_the_structures_mesh": 0.0, "parting_Ti1–N6_Å": 2.52, "bonded": "Ti to 4 Si and 2 Ti; N to 1 Si"}, "after": {"eV_against_the_top_on_the_structures_mesh": -0.54, "parting_Ti1–N6_Å": 3.8, "bonded": "Ti to 4 Si and 2 Ti; N to 1 Si"}}, "at_the_top": {"bonds_to_the_slab_Å": {"Ti1–Si(s)": [2.67, 2.69, 2.85, 3.16], "Ti1–Ti(s)": [3.15, 3.2], "N6–Si(s)": [1.83]}, "own_bonds_Å": {"Ti1–N6": 2.52, "C2–N6": 1.48, "N6–C7": 1.47, "Ti1–C11": 2.4, "Ti1–C13": 2.42, "C11–C13": 1.42, "Ti1–C15": 2.4, "C13–C15": 1.42, "Ti1–C17": 2.38, "C15–C17": 1.42, "Ti1–C19": 2.36, "C11–C19": 1.42, "C17–C19": 1.42}, "bader_charge_e": 0.22, "bader_charges_e": {"Ti1": 1.36, "C2": 0.3, "N6": -1.36, "C7": 0.3, "C11": -0.14, "C13": -0.14, "C15": -0.14, "C17": -0.13, "C19": -0.16}, "work_function_eV": {"clean": 4.95, "with_it": 4.06}, "d_band_centre_of_the_bonded_atoms_when_clean_eV": 1.01, "moment_of_the_cell_μB": 0.74, "largest_move_of_a_slab_atom_Å": 0.28, "wavenumbers_cm-1": "46 53 64 85 96 128 150 174 183 240 253 268 286 294 296 336 371 530 585 588 780 792 812 822 829 884 891 891 1001 1009 1009 1052 1053 1069 1108 1124 1127 1194 1247 1357 1362 1380 1404 1419 1421 1426 1435 1436 1453 2898 2900 2959 2965 3003 3007 3123 3130 3137 3144 3174", "structure_Å": "Ti1 0.00 0.00 1.22; C2 0.90 3.02 2.63; H3 0.82 2.83 3.71; H4 1.51 3.94 2.49; H5 -0.11 3.21 2.23; N6 1.52 1.87 1.95; C7 2.72 1.45 2.70; H8 3.17 0.57 2.24; H9 3.47 2.26 2.72; H10 2.44 1.21 3.74; C11 -0.27 -1.94 2.61; H12 0.00 -2.95 2.29; C13 -1.55 -1.35 2.50; H14 -2.43 -1.81 2.04; C15 -1.50 -0.06 3.09; H16 -2.32 0.65 3.15; C17 -0.19 0.13 3.59; H18 0.16 1.00 4.13; C19 0.58 -1.02 3.27; H20 1.63 -1.18 3.51; Si(s) -0.42 -0.41 -1.88; Ti(s) -0.57 2.12 -1.10; Ti(s) 2.12 -0.22 -1.10; Si(s) -2.21 0.19 -0.30; Si(s) 0.44 -2.12 -0.34; Si(s) 1.70 2.01 0.14"}}, "notes": ["Another path has a saddle in rev-vdW-DF2, at +0.29 eV from this top.", "In RPBE the top lies below the reactants or the products, so the barrier is only the rise to the higher of those."], "run_times": ["a search for a fragment's poses with the learned potential PET-MAD (110 atoms): 1,000 s on 16 vCPUs (Intel Xeon).", "a search for a step's saddles with the learned potential PET-MAD (110 atoms): 913 s on 16 vCPUs (AMD EPYC).", "rev-vdW-DF2 search for a saddle and its ends in our DFT code, with the learned potential PET-MAD choosing the steps (110 atoms): 10,506 s on 16 vCPUs (Intel Xeon).", "rev-vdW-DF2 relaxation of a slab in our DFT code (90 atoms): 52 s on 16 vCPUs (Intel Xeon).", "rev-vdW-DF2 single point on a slab in our DFT code, with a search for lower electronic states, 2 runs (90 atoms): 31 to 283 s each on 16 vCPUs (AMD EPYC, Intel Xeon).", "r²SCAN+rVV10 single point on a slab in our DFT code, with a search for lower electronic states (90 atoms): 119 s on 16 vCPUs (AMD EPYC).", "optB88-vdW single point on a slab in our DFT code, with a search for lower electronic states (90 atoms): 33 s on 16 vCPUs (AMD EPYC).", "RPBE single point on a slab in our DFT code, with a search for lower electronic states (90 atoms): 44 s on 16 vCPUs (AMD EPYC).", "searches for saddles and their ends with a learned potential, and not DFT (110 atoms): 38 s on one shared H100.", "rev-vdW-DF2 single point on a slab in our DFT code, with a search for lower electronic states (110 atoms): 304 s on 32 vCPUs (Intel Xeon).", "r²SCAN+rVV10 single point on a slab in our DFT code, with a search for lower electronic states (110 atoms): 166 s on 32 vCPUs (AMD EPYC).", "optB88-vdW single point on a slab in our DFT code, with a search for lower electronic states (110 atoms): 299 s on 32 vCPUs (AMD EPYC).", "RPBE single point on a slab in our DFT code, with a search for lower electronic states (110 atoms): 230 s on 32 vCPUs (AMD EPYC).", "rev-vdW-DF2 force constants of an adsorbate by finite differences in our DFT code, 4 runs (110 atoms): 992 to 1,726 s each on 16 vCPUs (AMD EPYC, Intel Xeon)."]}